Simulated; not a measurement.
{"title": "SiH₄(g) → SiH₃* + H*, at two bonded surface atoms (bare Ga and bare N) on GaN(10-10)", "sort": "dissociative adsorption", "process": "epitaxy on GaN from the vapour, or its doping, pretreatment or contamination", "equation": "SiH₄(g) → SiH₃* + H*", "surface": "GaN(10-10): the unreconstructed m-plane. It is clean. The site is two bonded surface atoms (Ga and N), which are bare. In the equation, * marks a group on the surface.", "molecules": ["silane"], "series": [{"series": "dissociative adsorption, as the reaction changes (crystal: GaN; face: (10-10); cover of the other sites: none; at two bonded surface atoms (bare Ga and bare N))", "what_changes": "the reaction", "here": "SiH₄(g) → SiH₃* + H*"}, {"series": "dissociative adsorption, as the face changes (reaction: SiH₄(g) → SiH₃* + H*; crystal: GaN; cover of the other sites: none)", "what_changes": "the face", "here": "(10-10), at two bonded surface atoms (bare Ga and bare N)"}, {"series": "dissociative adsorption, as the crystal changes (reaction: SiH₄(g) → SiH₃* + H*; face: (10-10); cover of the other sites: none; site: two bonded surface atoms)", "what_changes": "the crystal", "here": "GaN, at two bonded surface atoms (bare Ga and bare N)"}, {"series": "dissociative adsorption, as the site changes (reaction: SiH₄(g) → SiH₃* + H*; crystal: GaN; face: (10-10); cover of the other sites: none)", "what_changes": "the site", "here": "at two bonded surface atoms (bare Ga and bare N)"}], "method": {"slab": "The slab has 6 atomic layers, and was built at the bulk's r²SCAN+rVV10 lattice constants. Its lowest two layers are held, as is the underside's ending of H. The top's reconstruction and cover were chosen, and weren't tested against others. For this record DFT relaxed all but the 48 held atoms of the slab's 112 (Ga₄₈N₄₈H₁₆), in a periodic cell of 12.71 by 10.35 Å at 90° (1.32 nm²) that is 25 Å high.", "dft": "Plane-wave PAW DFT in our DFT code, with a cutoff of 510 eV (around which the plane waves fade out), a 2×2 mesh of k-points shifted from Γ by 0.5 and 0.5 of a step, Gaussian smearing of 0.02 eV and a dipole correction. Each gas is one molecule in a box, at the same cutoff. Structures were converged on r²SCAN+rVV10's own forces, to 0.03 eV/Å unless a doubt says otherwise, by our optimiser, in which a learned potential only chooses the next point. Each energy is then a single point with a search for lower electronic states, magnetic ones included. The values in HSE06-D3(BJ), rev-vdW-DF2, RPBE and ωB97M-V are such single points on r²SCAN+rVV10's structures, and not those methods' own minima or saddles. RPBE has no dispersion term, so can put a state that dispersion binds, as it does a large adsorbed molecule, far too high.", "search": "Paths were searched with the potential PET-MAD (PET-MAD-S 1.6, learned from r²SCAN without spin), with D3(BJ) added. From 2 choices of reacting atoms it relaxed 96 poses with the bonds half made, tried to climb from 12 of them to saddles, and drove the bonds from 10 other starts, and found 12 paths, repeats included. The choices were of these sorts: SiH₃ goes to the Ga atom and H to the N atom; SiH₃ goes to the N atom and H to the Ga atom. 3 of the lowest paths were then tried in DFT. The record gives one that runs downhill from the gas if there is one, and otherwise the lowest, preferring those without side reactions. Each saddle has a negative curvature in DFT, and was followed down on both sides. A lower path, or another reaction altogether, may exist. Any barrier between the gas and the path's start wasn't searched for in DFT.", "zero_point_terms": "They are harmonic, from the vibrations of 11 atoms at and around the reacting bonds, with all the others held. Each is for r²SCAN+rVV10's own states, and needn't suit a method whose value is between others.", "warnings": "The optimiser's points go through the program's interface for dynamics, which can warn of a trajectory's energy whenever the search jumps to an unrelated structure. A real change of electronic state at a given structure shows against its single point, and is then listed as a doubt."}, "known_errors": ["This sort of step missed our check against measurements. Against 3 measured activation energies of hydrides' and HCl's sticking on Si(001) and Ge(001), with zero-point terms added and the lowest of our mechanisms for each, r²SCAN+rVV10 was off by 0.33 eV on average (98% of their mean size), and too low in each. On the same structures the error was 0.26 eV (77%) in HSE06-D3(BJ), 0.21 eV (62%) in rev-vdW-DF2, 0.19 eV (57%) in RPBE. An apparent activation energy of sticking is only a rough measure of the saddle's energy from the gas.", "In 94 random steps of this kind, a second search with two to four times the tries found a path more than 0.1 eV lower, or one with no barrier, in 6, where barriers averaged 1.0 eV. Six slower ones hadn't ended, and neither search can find a mechanism that wasn't among its routes.", "On our structures, mostly of non-metals, VASP's single points repeated 133 of r²SCAN+rVV10's barriers to 0.008 eV on average (1% of their mean size), and 159 reaction energies to 0.012 eV (1%). A finer k-mesh moved such values by under 0.01 eV on average (under 1%), and by 0.17 eV at most.", "Energies are electronic ones, extrapolated to no smearing, with no zero-point, thermal or entropy terms and no spin–orbit coupling. They hold for this slab and coverage, and the slab's size wasn't varied for this case."], "reacting_bonds": {"site_and_mechanism": "SiH₃ goes to the N atom and H to the Ga atom", "bonds_to_form": ["Si113–N6", "H114–Ga2"], "bonds_to_break": ["Si113–H114"]}, "outcome": "One saddle was found on the path.", "values": [{"quantity": "barrier", "definition": "The energy of the saddle less that of the adsorbed complex. The path itself starts 0.06 eV above the latter, and no barrier between those two was calculated.", "eV": {"r²SCAN+rVV10": 0.19, "HSE06-D3(BJ)": 0.13, "rev-vdW-DF2": 0.24, "RPBE": 0.26, "ωB97M-V": 0.2}, "agreement": "The slab's 4 methods with dispersion span 0.11 eV, or 58% of r²SCAN+rVV10's value.", "zero_point_term_to_add_eV": {"r²SCAN+rVV10": 0.01}}, {"quantity": "saddle's energy from the gas", "definition": "The energy of the saddle less that of the reactants apart. It's negative where the saddle lies below the gas's level.", "eV": {"r²SCAN+rVV10": -0.29, "HSE06-D3(BJ)": -0.44, "rev-vdW-DF2": -0.16, "RPBE": 0.31, "ωB97M-V": -0.29}, "agreement": "The slab's 4 methods with dispersion agree on the sign, and span 0.28 eV, or 97% of r²SCAN+rVV10's value. RPBE, without dispersion, has the opposite sign to r²SCAN+rVV10.", "zero_point_term_to_add_eV": {"r²SCAN+rVV10": 0.06}}, {"quantity": "reverse barrier", "definition": "The energy of the saddle less that of the path's end.", "eV": {"r²SCAN+rVV10": 2.24, "HSE06-D3(BJ)": 2.22, "rev-vdW-DF2": 2.12, "RPBE": 1.92, "ωB97M-V": 2.31}, "agreement": "The slab's 4 methods with dispersion span 0.19 eV, or 8% of r²SCAN+rVV10's value.", "zero_point_term_to_add_eV": {"r²SCAN+rVV10": -0.01}}, {"quantity": "largest rise", "definition": "Each method's own largest rise from one state to a later one, between the reactants and the products, among the states that it calculated. In r²SCAN+rVV10 it's from the adsorbed complex to the saddle.", "eV": {"r²SCAN+rVV10": 0.19, "HSE06-D3(BJ)": 0.13, "rev-vdW-DF2": 0.24, "RPBE": 0.31, "ωB97M-V": 0.2}, "agreement": "The slab's 4 methods with dispersion span 0.11 eV, or 58% of r²SCAN+rVV10's value.", "zero_point_term_to_add_eV": {"r²SCAN+rVV10": 0.01}}, {"quantity": "adsorption energy", "definition": "The energy of the adsorbed complex less that of the reactants apart. It's negative where the gas binds, before it reacts. Only places near the reacting sites were searched.", "eV": {"r²SCAN+rVV10": -0.49, "HSE06-D3(BJ)": -0.57, "rev-vdW-DF2": -0.41, "RPBE": 0.05, "ωB97M-V": -0.49}, "agreement": "The slab's 4 methods with dispersion agree on the sign, and span 0.16 eV, or 33% of r²SCAN+rVV10's value. RPBE, without dispersion, has the opposite sign to r²SCAN+rVV10.", "zero_point_term_to_add_eV": {"r²SCAN+rVV10": 0.05}}, {"quantity": "reaction energy", "definition": "The energy of the path's end less that of the reactants apart. It's negative where the step releases energy. The product is the minimum in which this path ends, and may not be the lowest.", "eV": {"r²SCAN+rVV10": -2.53, "HSE06-D3(BJ)": -2.66, "rev-vdW-DF2": -2.28, "RPBE": -1.61, "ωB97M-V": -2.6}, "agreement": "The slab's 4 methods with dispersion agree on the sign, and span 0.38 eV, or 15% of r²SCAN+rVV10's value. RPBE, without dispersion, has the same sign as r²SCAN+rVV10.", "zero_point_term_to_add_eV": {"r²SCAN+rVV10": 0.07}}], "rate_constants": {"about": "log₁₀ of rates in s⁻¹ over one saddle at one site, by harmonic transition-state theory. Each takes its method's energies, and r²SCAN+rVV10's quantum vibrations of the atoms that the zero-point terms cover, with those under 50 cm⁻¹ raised to that. The spread is that of the methods with dispersion. It isn't the whole error, since tunnelling, other paths, anharmonic motion and the other atoms' entropy are left out. None is given where a barrier is too low for the theory, or from a molecule that the method binds by under 3kT. They haven't been checked against measurements, and aren't rates of growth or etching.", "tables": [{"of": "From the gas over the saddle. It's for a free site and an ideal gas at 1 Torr, and holds while adsorbed molecules mostly desorb again. None is given where they would mostly fill the site.", "rates": [{"celsius": 700, "log10_per_second": {"r²SCAN+rVV10": 3.6, "HSE06-D3(BJ)": 4.4, "rev-vdW-DF2": 3.0, "RPBE": 0.5, "ωB97M-V": 3.6}, "spread_in_decades": 1.4}, {"celsius": 900, "log10_per_second": {"r²SCAN+rVV10": 3.5, "HSE06-D3(BJ)": 4.1, "rev-vdW-DF2": 3.0, "RPBE": 0.9, "ωB97M-V": 3.5}, "spread_in_decades": 1.1}, {"celsius": 1100, "log10_per_second": {"r²SCAN+rVV10": 3.5, "HSE06-D3(BJ)": 4.0, "rev-vdW-DF2": 3.0, "RPBE": 1.2, "ωB97M-V": 3.5}, "spread_in_decades": 1.0}]}, {"of": "From the adsorbed complex over the saddle. The molecule can desorb instead, so this doesn't rank gases by how readily they react.", "rates": [{"celsius": 700, "log10_per_second": {"r²SCAN+rVV10": 10.7, "HSE06-D3(BJ)": 11.0, "rev-vdW-DF2": 10.5, "RPBE": null, "ωB97M-V": 10.7}, "spread_in_decades": 0.5}, {"celsius": 900, "log10_per_second": {"r²SCAN+rVV10": 10.9, "HSE06-D3(BJ)": 11.2, "rev-vdW-DF2": 10.7, "RPBE": null, "ωB97M-V": 10.9}, "spread_in_decades": 0.5}, {"celsius": 1100, "log10_per_second": {"r²SCAN+rVV10": 11.0, "HSE06-D3(BJ)": 11.2, "rev-vdW-DF2": 10.8, "RPBE": null, "ωB97M-V": 11.0}, "spread_in_decades": 0.4}]}, {"of": "Backwards from the path's end over the saddle.", "rates": [{"celsius": 700, "log10_per_second": {"r²SCAN+rVV10": 1.8, "HSE06-D3(BJ)": 1.9, "rev-vdW-DF2": 2.4, "RPBE": 3.4, "ωB97M-V": 1.4}, "spread_in_decades": 1.0}, {"celsius": 900, "log10_per_second": {"r²SCAN+rVV10": 3.8, "HSE06-D3(BJ)": 3.9, "rev-vdW-DF2": 4.3, "RPBE": 5.1, "ωB97M-V": 3.5}, "spread_in_decades": 0.8}, {"celsius": 1100, "log10_per_second": {"r²SCAN+rVV10": 5.2, "HSE06-D3(BJ)": 5.2, "rev-vdW-DF2": 5.6, "RPBE": 6.4, "ωB97M-V": 4.9}, "spread_in_decades": 0.7}]}]}, "states": {"about": "All of these are r²SCAN+rVV10's, unless a key names another method. An atom's number is its place in the cell, and a bonded neighbour is any atom within about 1.3 times the sum of the covalent radii, which at a saddle can be a mere contact. Energies count from the surface before the step, with any arriving gas far away. An imaginary wavenumber is from DFT's curvature along a direction that the optimiser's model gave, so its size is a lower limit. Stiff vibrations are the harmonic ones above 1300 cm⁻¹, of the atoms around the reacting bonds alone. A slab's gap and edges are those of the whole thin slab at its k-points, surface states and underside included, so they aren't the material's own. Those points omit Γ, so they can overstate even the slab's gap, and serve only to compare states. Where a molecule has no bound empty level, its LUMO is a state of its box. The dipole is the whole cell's, and is positive where its positive end is on top.", "in_order": [{"state": "the surface before the step", "is": "a minimum", "bonded_neighbours_Å": {"Ga2": "N6 1.81, N22 1.90, N23 1.90", "N6": "Ga2 1.81, Ga26 1.88, Ga27 1.88"}, "bader_charges_e": {"Ga2": 1.55, "N6": -1.59}, "gap_eV": {"r²SCAN+rVV10": 2.66, "HSE06-D3(BJ)": 3.49}, "band_edges_from_the_vacuum_eV": {"r²SCAN+rVV10": {"highest_filled": -5.93, "lowest_empty": -3.26}, "HSE06-D3(BJ)": {"highest_filled": -6.32, "lowest_empty": -2.84}}, "dipole_e_Å": 0.14}, {"state": "the arriving gas", "is": "a molecule of SiH₄", "lengths_Å": {"Si113–H114": 1.48}, "stiff_vibrations_per_cm": [2237, 2242, 2243, 2244], "bonded_neighbours_Å": {"Si113": "H116 1.48, H115 1.48, H114 1.48, H117 1.48", "H114": "Si113 1.48"}, "bader_charges_e": {"Si113": 2.77, "H114": -0.69}, "homo_lumo_gap_eV": {"r²SCAN+rVV10": 8.81, "HSE06-D3(BJ)": 9.0}}, {"state": "the adsorbed complex", "is": "a minimum off the path, the lowest that was found with the gas whole, which may lie at another site", "energy_eV": -0.49, "lengths_Å": {"Si113–H114": 1.48, "H117–Ga2": 1.96, "Si113–Ga2": 3.32}, "stiff_vibrations_per_cm": [2060, 2217, 2255, 2287], "bonded_neighbours_Å": {"Ga2": "N6 1.82, N22 1.92, N23 1.92, H117 1.96", "Si113": "H116 1.47, H115 1.48, H114 1.48, H117 1.52", "H114": "Si113 1.48", "H117": "Si113 1.52, Ga2 1.96"}, "bader_charges_e": {"Ga2": 1.58, "Si113": 2.76, "H114": -0.69, "H117": -0.69, "sum over the atoms from the gas": 0.03}, "gap_eV": {"r²SCAN+rVV10": 2.63, "HSE06-D3(BJ)": 3.46}, "dipole_e_Å": 0.34, "other_bonds_since_the_reactants": "Ga2–H117 formed"}, {"state": "the path's start", "is": "a minimum", "energy_eV": -0.43, "lengths_Å": {"Si113–N6": 3.26, "H114–Ga2": 2.0, "Si113–H114": 1.52}}, {"state": "the saddle", "is": "a saddle", "energy_eV": -0.29, "lengths_Å": {"Si113–N6": 2.41, "H114–Ga2": 1.82, "Si113–H114": 1.59}, "angles_deg": {"H114–Si113–N6": 79, "Si113–H114–Ga2": 110}, "imaginary_wavenumber_per_cm": 141, "stiff_vibrations_per_cm": [1316, 1675, 2096, 2230, 2266], "bonded_neighbours_Å": {"Ga2": "H114 1.82, N6 1.86, N23 1.91, N22 1.91, Si113 2.80", "N6": "Ga2 1.86, Ga26 1.89, Ga27 1.89", "Si113": "H115 1.48, H116 1.48, H117 1.51, H114 1.59, Ga2 2.80", "H114": "Si113 1.59, Ga2 1.82"}, "bader_charges_e": {"Ga2": 1.61, "N6": -1.67, "Si113": 2.77, "H114": -0.67, "sum over the atoms from the gas": 0.05}, "gap_eV": {"r²SCAN+rVV10": 2.61, "HSE06-D3(BJ)": 3.45}, "dipole_e_Å": 0.11}, {"state": "the path's end", "is": "a minimum", "energy_eV": -2.53, "lengths_Å": {"Si113–N6": 1.73, "H114–Ga2": 1.55, "Si113–H114": 3.05}, "stiff_vibrations_per_cm": [1835, 1959, 2248, 2261], "bonded_neighbours_Å": {"Ga2": "H114 1.55, N22 1.96, N23 1.96, N6 2.03", "N6": "Si113 1.73, Ga27 1.97, Ga26 1.97, Ga2 2.03", "Si113": "H117 1.48, H115 1.48, H116 1.55, N6 1.73", "H114": "Ga2 1.55"}, "bader_charges_e": {"Ga2": 1.51, "N6": -1.95, "Si113": 2.87, "H114": -0.39, "sum over the atoms from the gas": 0.44}, "gap_eV": {"r²SCAN+rVV10": 2.65, "HSE06-D3(BJ)": 3.5}, "dipole_e_Å": 0.21, "other_bonds_since_the_reactants": "Ga10–H116 formed"}]}, "structures": {"about": "Positions in Å of the reacting groups and the atoms that hold them, with the vacuum along +z. The slab is periodic in its plane, so two bonded atoms may be printed a cell apart. The minima and saddles are r²SCAN+rVV10's.", "the path's start": "Ga2 4.77 2.70 13.70; N6 4.77 4.52 13.90; Ga10 4.77 7.90 13.63; N22 3.18 1.91 12.99; N23 6.35 1.91 12.99; Ga26 3.19 5.13 13.09; Ga27 6.35 5.13 13.09; Si113 4.77 2.90 16.74; H114 4.76 1.95 15.55; H115 6.01 3.69 16.67; H116 3.54 3.71 16.68; H117 4.77 1.99 17.91", "the saddle": "Ga2 4.77 2.66 13.73; N6 4.77 4.51 13.91; Ga10 4.77 7.91 13.63; N22 3.18 1.91 12.99; N23 6.35 1.91 12.99; Ga26 3.18 5.13 13.08; Ga27 6.35 5.13 13.08; Si113 4.77 3.90 16.24; H114 4.77 2.47 15.54; H115 6.06 4.60 16.21; H116 3.47 4.60 16.21; H117 4.77 3.21 17.58", "the path's end": "Ga2 4.76 2.53 14.04; N6 4.77 4.55 13.94; Ga10 4.76 7.86 13.72; N22 3.21 1.93 13.01; N23 6.32 1.93 13.01; Ga26 3.13 5.13 13.00; Ga27 6.40 5.13 13.00; Si113 4.77 5.22 15.53; H114 4.76 2.18 15.55; H115 6.00 4.96 16.30; H116 4.76 6.77 15.38; H117 3.54 4.95 16.31"}, "run_times": ["relaxations with the learned potential PET-MAD and D3(BJ) (112 atoms): 22 s on 8 vCPUs (Intel Xeon).", "search for the step's paths with the learned potential PET-MAD and D3(BJ) (117 atoms): 1,338 s on 16 vCPUs (Intel Xeon).", "r²SCAN+rVV10 relaxation in our DFT code, with the learned potential PET-MAD choosing the steps, 3 runs (112 to 117 atoms): 55 to 104 s each on 16 vCPUs (AMD EPYC, Intel Xeon).", "r²SCAN+rVV10 single point in our DFT code, with a search for lower electronic states, 6 runs (112 to 117 atoms): 89 to 164 s each on 16 vCPUs (AMD EPYC).", "r²SCAN+rVV10 relaxation of a molecule in our DFT code, with the learned potential PET-MAD choosing the steps (5 atoms): 19 s on 8 vCPUs (AMD EPYC).", "r²SCAN+rVV10 single point of a molecule in our DFT code, with a search for lower electronic states (5 atoms): 20 s on 8 vCPUs (AMD EPYC).", "r²SCAN+rVV10 search for saddles and their ends in our DFT code, with the learned potential PET-MAD choosing the steps (117 atoms): 1,064 s on 16 vCPUs (AMD EPYC).", "rev-vdW-DF2 single point of a molecule in our DFT code, with a search for lower electronic states (5 atoms): 10 s on 8 vCPUs (AMD EPYC).", "RPBE single point of a molecule in our DFT code, with a search for lower electronic states (5 atoms): 6 s on 8 vCPUs (AMD EPYC).", "HSE06-D3(BJ) single point of a molecule in our DFT code, with a search for lower electronic states (5 atoms): 15 s on 8 vCPUs (AMD EPYC).", "ωB97M-V single point of a molecule in our DFT code, with a search for lower electronic states (5 atoms): 37 s on 8 vCPUs (AMD EPYC).", "rev-vdW-DF2 single point in our DFT code, with a search for lower electronic states (112 atoms): 70 s on 16 vCPUs (AMD EPYC).", "RPBE single point in our DFT code, with a search for lower electronic states (112 atoms): 53 s on 16 vCPUs (AMD EPYC).", "HSE06-D3(BJ) single point in our DFT code, with a search for lower electronic states (112 atoms): 26 s on one H200.", "ωB97M-V single point in our DFT code, with a search for lower electronic states (112 atoms): 59 s on one H200.", "rev-vdW-DF2 single points on 3 structures in our DFT code, with a search for lower electronic states (117 atoms): 241 s on 16 vCPUs (AMD EPYC).", "RPBE single points on 3 structures in our DFT code, with a search for lower electronic states (117 atoms): 210 s on 16 vCPUs (AMD EPYC).", "HSE06-D3(BJ) single points on 3 structures in our DFT code, with a search for lower electronic states (117 atoms): 72 s on one H200.", "ωB97M-V single points on 3 structures in our DFT code, with a search for lower electronic states (117 atoms): 171 s on one H200.", "r²SCAN+rVV10 force constants by finite differences in our DFT code, 4 runs (112 to 117 atoms): 382 to 1,139 s each on 16 vCPUs (AMD EPYC).", "r²SCAN+rVV10 force constants by finite differences in our DFT code (5 atoms): 48 s on 8 vCPUs (AMD EPYC)."]}